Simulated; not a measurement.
{"material": "amorphous Al₀.₇Ga₀.₃O₁.₅ on 4H-SiC", "family": "amorphous insulators on GaN and silicon carbide", "design": {"channel": "4H-SiC", "host": "Al", "guest": "Ga", "share": 0.3, "nitrogen": 0}, "what": "one cell of amorphous Al₀.₇Ga₀.₃O₁.₅", "formula": "Al35Ga15O75", "method": "Quenched from the melt with the learned potential PET-MAD, which also gave the vibrations, and relaxed with its cell in r²SCAN (our DFT code). The gap with vibrations is from one snapshot, so its difference from the gap at rest is noisy. A gap is at Γ. It passes over one filled level for every 20 anions, and up to as many empty ones that are spread over fewer than ten atoms. Our DFT code is version 0.2.0, and VASP is version 6.6.1, in our patched build r10. PET-MAD gives forces in two ways, as the gradient of its energy and by a quicker direct prediction, which needn't agree with it. This cell was quenched with the gradient, and the glasses in the method's own check against measurements with the direct forces. The optical permittivity is from r²SCAN in VASP.", "check_against_measurements": {"summary": "Barriers for holes were compared with 18 photoemission values from three groups, mostly of simple oxides on GaN. A change of insulator within one group's values was 0.63 eV off, against 1.03 eV for predicting no change, but among the metal oxides alone it was hardly better than predicting no change. Barriers for electrons failed the same check (1.6 eV off, no better than no change), and oxynitrides, the interface's own dipole and the other properties are unchecked.", "properties": {"barrier for holes": {"bar": "missed, with an error in a change of 0.63 eV, where 0.5 was allowed and predicting no change gives 1.03", "least_change_taken_as_resolved": "0.65 eV"}}, "failed": {"barrier for electrons": "an error in a change of 1.63 eV, against a bar of 0.50 and 1.60 for predicting no change"}}, "known_limit": "Against 12 measured cases on GaN and SiC, ten of this method's conduction edges were within about 0.8 eV, as often high as low. MgO's was about 3 eV too low, and that of an oxide of Al and Ti 1.5 eV too high. So a change in the barrier for electrons between insulators was no better than predicting none.", "caveats": ["By our own rule, a cell is partly crystallised if its cations' strongest Bragg peak is over half a perfect crystal's. Glassy ones have 0.15 to 0.4 of it, and some lie between.", "The hybrid's gaps of these glasses can miss those of real films by about 2 eV either way. Silica's is 9.9 eV against a measured 8.9 (Afanas'ev and Stesmans, 2000), and MgO's barriers on GaN are 2.3 eV for holes and 0.1 for electrons, against a measured 1.2 and 2.8 (Supardan and colleagues, 2019)."], "quench_ps": 13.8, "partly_crystallised": false, "density_g_cm3": 3.485, "optical_permittivity_zz": 2.815, "gap_ev": {"r2scan": 3.197, "hse06": 4.328, "dielectric_dependent_pbe0": 6.136, "dielectric_dependent_pbe0_with_vibrations": 5.723}, "cations": {"Al": {"anions_around": 4.371, "median_bond_angstrom": 1.799}, "Ga": {"anions_around": 4.333, "median_bond_angstrom": 1.871}}, "largest_force_left_ev_angstrom": 0.035, "structure_from_learned_potential": {"lattice_angstrom": [[11.516, 0.0, 0.0], [0.0, 11.516, 0.0], [0.0, 0.0, 11.516]], "sites_fractional": [["Al", 0.5098, 0.9048, 0.9598], ["O", 0.7071, 0.2116, 0.5859], ["O", 0.2223, 0.7161, 0.5506], ["O", 0.3903, 0.0059, 0.9261], ["Al", 0.3925, 0.6062, 0.31], ["O", 0.0581, 0.5238, 0.6019], ["O", 0.6446, 0.6132, 0.7472], ["Al", 0.5601, 0.0192, 0.7419], ["O", 0.8294, 0.4491, 0.6056], ["Ga", 0.7514, 0.9166, 0.5734], ["Al", 0.6304, 0.4855, 0.8277], ["O", 0.2127, 0.9586, 0.6327], ["O", 0.6271, 0.3546, 0.7499], ["Al", 0.8354, 0.9533, 0.3195], ["O", 0.0317, 0.8032, 0.6656], ["Ga", 0.9828, 0.1978, 0.0853], ["O", 0.3821, 0.903, 0.458], ["O", 0.7233, 0.9731, 0.2176], ["O", 0.6257, 0.177, 0.1973], ["O", 0.8527, 0.6234, 0.0551], ["O", 0.0041, 0.7732, 0.9162], ["Al", 0.2853, 0.78, 0.0933], ["O", 0.3941, 0.5701, 0.4665], ["Ga", 0.0666, 0.6739, 0.5672], ["O", 0.9261, 0.9439, 0.7986], ["Al", 0.7255, 0.9214, 0.0755], ["O", 0.6129, 0.017, 0.0193], ["O", 0.1361, 0.9532, 0.8723], ["Ga", 0.906, 0.7868, 0.7651], ["O", 0.1357, 0.4402, 0.1235], ["Al", 0.2435, 0.9965, 0.9703], ["Al", 0.8857, 0.5727, 0.9205], ["O", 0.49, 0.4599, 0.3125], ["Al", 0.369, 0.2082, 0.6345], ["Al", 0.4939, 0.9904, 0.5135], ["O", 0.8554, 0.0395, 0.5696], ["Ga", 0.1301, 0.6761, 0.9021], ["Al", 0.8165, 0.7069, 0.3858], ["O", 0.4959, 0.4884, 0.9032], ["O", 0.6267, 0.4374, 0.1136], ["Al", 0.0053, 0.217, 0.8356], ["Al", 0.0943, 0.1797, 0.5754], ["Al", 0.279, 0.418, 0.192], ["O", 0.5555, 0.8787, 0.8176], ["O", 0.768, 0.4675, 0.9099], ["Al", 0.2453, 0.8669, 0.5225], ["O", 0.9758, 0.0926, 0.9643], ["Al", 0.5909, 0.0366, 0.2656], ["O", 0.8547, 0.2885, 0.1439], ["Al", 0.8306, 0.1935, 0.4964], ["O", 0.4595, 0.3088, 0.555], ["O", 0.8813, 0.6292, 0.7784], ["O", 0.2624, 0.667, 0.8188], ["O", 0.1761, 0.876, 0.381], ["Ga", 0.3452, 0.5341, 0.8486], ["O", 0.4708, 0.2551, 0.019], ["Al", 0.3935, 0.1694, 0.9076], ["O", 0.5348, 0.1441, 0.8364], ["Al", 0.6112, 0.3216, 0.6007], ["O", 0.0265, 0.2999, 0.9675], ["O", 0.0672, 0.3387, 0.7477], ["O", 0.0365, 0.5403, 0.9219], ["Al", 0.5164, 0.7852, 0.157], ["O", 0.7586, 0.7983, 0.6861], ["Al", 0.9895, 0.9366, 0.9435], ["O", 0.2554, 0.1466, 0.0122], ["Al", 0.1093, 0.0441, 0.3195], ["Al", 0.0952, 0.951, 0.7228], ["O", 0.568, 0.0611, 0.4081], ["O", 0.8593, 0.2219, 0.7884], ["O", 0.3355, 0.7551, 0.241], ["O", 0.0435, 0.7153, 0.191], ["O", 0.5311, 0.6581, 0.2395], ["O", 0.4884, 0.9257, 0.2258], ["O", 0.2506, 0.5443, 0.2813], ["O", 0.8386, 0.7782, 0.2516], ["O", 0.6166, 0.4487, 0.5157], ["O", 0.2256, 0.2595, 0.6018], ["O", 0.8732, 0.8875, 0.0448], ["O", 0.2061, 0.9046, 0.0829], ["O", 0.0843, 0.153, 0.1968], ["Ga", 0.7598, 0.3748, 0.0417], ["Al", 0.9029, 0.7466, 0.1185], ["O", 0.9769, 0.7058, 0.4312], ["Ga", 0.6915, 0.2136, 0.8086], ["Ga", 0.0448, 0.8036, 0.3261], ["Ga", 0.8637, 0.0739, 0.7236], ["O", 0.1028, 0.0998, 0.4537], ["O", 0.5925, 0.9148, 0.6065], ["O", 0.8276, 0.1118, 0.3579], ["Ga", 0.7795, 0.5973, 0.6591], ["Ga", 0.3426, 0.6257, 0.6121], ["O", 0.7099, 0.0537, 0.7645], ["O", 0.3017, 0.2799, 0.2292], ["O", 0.785, 0.3269, 0.3964], ["O", 0.2604, 0.0448, 0.2635], ["O", 0.9868, 0.9496, 0.2897], ["O", 0.7807, 0.859, 0.4313], ["O", 0.6304, 0.807, 0.0572], ["O", 0.4217, 0.7977, 0.0323], ["O", 0.3787, 0.4827, 0.1016], ["Al", 0.6132, 0.5266, 0.243], ["Al", 0.5969, 0.1674, 0.0427], ["O", 0.744, 0.5521, 0.3168], ["O", 0.7038, 0.2444, 0.9694], ["Ga", 0.3379, 0.9111, 0.3014], ["O", 0.3322, 0.2403, 0.7834], ["Al", 0.2397, 0.163, 0.1661], ["O", 0.4508, 0.078, 0.6327], ["Al", 0.1146, 0.4216, 0.9727], ["Al", 0.5882, 0.7684, 0.7109], ["Al", 0.9756, 0.4004, 0.6291], ["Al", 0.2273, 0.3563, 0.7367], ["O", 0.2403, 0.4165, 0.8893], ["O", 0.9643, 0.2653, 0.5507], ["O", 0.2108, 0.6593, 0.0438], ["O", 0.7665, 0.6301, 0.5073], ["O", 0.3242, 0.4808, 0.6922], ["Al", 0.4733, 0.4385, 0.463], ["O", 0.0487, 0.109, 0.7153], ["Ga", 0.141, 0.5935, 0.1724], ["O", 0.4572, 0.718, 0.66], ["Al", 0.4878, 0.4083, 0.0391], ["Al", 0.7571, 0.473, 0.4553], ["Ga", 0.7648, 0.2315, 0.2701]]}, "structure_after_r2scan": {"lattice_angstrom": [[11.452, -0.009, -0.182], [-0.009, 11.174, 0.118], [-0.182, 0.118, 11.883]], "sites_fractional": [["Al", 0.5081, 0.9036, 0.9555], ["O", 0.7042, 0.2097, 0.5728], ["O", 0.2168, 0.7191, 0.5526], ["O", 0.3861, 0.0046, 0.9215], ["Al", 0.391, 0.6086, 0.3099], ["O", 0.0549, 0.5229, 0.6074], ["O", 0.6405, 0.6123, 0.7399], ["Al", 0.5569, 0.0209, 0.7404], ["O", 0.8253, 0.4435, 0.611], ["Ga", 0.7477, 0.9122, 0.5638], ["Al", 0.6311, 0.4856, 0.826], ["O", 0.212, 0.9678, 0.626], ["O", 0.6307, 0.3531, 0.7489], ["Al", 0.8361, 0.9503, 0.3166], ["O", 0.0294, 0.8085, 0.6697], ["Ga", 0.9851, 0.1984, 0.082], ["O", 0.3822, 0.9058, 0.4602], ["O", 0.7242, 0.9743, 0.214], ["O", 0.6295, 0.1824, 0.1999], ["O", 0.8645, 0.6074, 0.0607], ["O", 0.9975, 0.7668, 0.9165], ["Al", 0.2828, 0.7852, 0.0995], ["O", 0.3936, 0.573, 0.4628], ["Ga", 0.0608, 0.6772, 0.5713], ["O", 0.9056, 0.9429, 0.8104], ["Al", 0.7274, 0.9205, 0.0769], ["O", 0.6133, 0.0185, 0.0179], ["O", 0.1343, 0.9454, 0.8661], ["Ga", 0.9029, 0.7887, 0.7634], ["O", 0.1461, 0.4306, 0.1173], ["Al", 0.2392, 0.9977, 0.9637], ["Al", 0.8922, 0.5785, 0.9213], ["O", 0.4877, 0.4572, 0.3145], ["Al", 0.3645, 0.2117, 0.6376], ["Al", 0.4949, 0.9964, 0.5144], ["O", 0.8545, 0.0353, 0.5702], ["Ga", 0.1331, 0.6803, 0.9082], ["Al", 0.8124, 0.7032, 0.3849], ["O", 0.4986, 0.4911, 0.9], ["O", 0.6293, 0.4423, 0.1168], ["Al", 0.0039, 0.2128, 0.8398], ["Al", 0.0932, 0.1726, 0.5728], ["Al", 0.2928, 0.4131, 0.1863], ["O", 0.5535, 0.8757, 0.8173], ["O", 0.766, 0.4749, 0.9115], ["Al", 0.2442, 0.873, 0.5207], ["O", 0.9836, 0.0894, 0.9646], ["Al", 0.5964, 0.0395, 0.2707], ["O", 0.86, 0.2913, 0.1451], ["Al", 0.8288, 0.1914, 0.4939], ["O", 0.4565, 0.313, 0.5602], ["O", 0.8792, 0.6267, 0.7789], ["O", 0.2652, 0.6798, 0.8315], ["O", 0.1738, 0.88, 0.384], ["Ga", 0.3457, 0.5404, 0.8441], ["O", 0.4752, 0.2568, 0.014], ["Al", 0.3963, 0.1706, 0.9048], ["O", 0.5325, 0.1447, 0.8337], ["Al", 0.6133, 0.3211, 0.6039], ["O", 0.0223, 0.3021, 0.9652], ["O", 0.0658, 0.3352, 0.7525], ["O", 0.0417, 0.5398, 0.9206], ["Al", 0.523, 0.7892, 0.1567], ["O", 0.7576, 0.7932, 0.677], ["Al", 0.9854, 0.9302, 0.9427], ["O", 0.2548, 0.1493, 0.0076], ["Al", 0.1128, 0.0442, 0.319], ["Al", 0.1028, 0.9492, 0.7197], ["O", 0.5695, 0.0599, 0.4079], ["O", 0.8576, 0.221, 0.7911], ["O", 0.3269, 0.7563, 0.2457], ["O", 0.0426, 0.7063, 0.2006], ["O", 0.5287, 0.6613, 0.2427], ["O", 0.4931, 0.9264, 0.23], ["O", 0.2557, 0.5343, 0.2764], ["O", 0.8374, 0.7744, 0.2532], ["O", 0.6172, 0.4483, 0.5135], ["O", 0.2196, 0.2617, 0.6047], ["O", 0.8746, 0.8816, 0.0503], ["O", 0.1987, 0.9097, 0.0766], ["O", 0.0883, 0.153, 0.1927], ["Ga", 0.7651, 0.3882, 0.046], ["Al", 0.9015, 0.7375, 0.1277], ["O", 0.974, 0.7077, 0.435], ["Ga", 0.6914, 0.2117, 0.8217], ["Ga", 0.0459, 0.7991, 0.3287], ["Ga", 0.859, 0.0738, 0.7192], ["O", 0.1038, 0.1086, 0.4457], ["O", 0.5911, 0.9141, 0.6071], ["O", 0.8261, 0.1094, 0.3594], ["Ga", 0.7771, 0.5977, 0.6583], ["Ga", 0.3421, 0.6239, 0.6028], ["O", 0.7049, 0.0589, 0.758], ["O", 0.3192, 0.2694, 0.2169], ["O", 0.7928, 0.3303, 0.3952], ["O", 0.2617, 0.0407, 0.2615], ["O", 0.9863, 0.9497, 0.2882], ["O", 0.7724, 0.8583, 0.4245], ["O", 0.6334, 0.8011, 0.0581], ["O", 0.42, 0.8038, 0.0412], ["O", 0.3862, 0.4882, 0.0988], ["Al", 0.6098, 0.5252, 0.2458], ["Al", 0.6019, 0.1713, 0.0506], ["O", 0.7399, 0.5557, 0.3228], ["O", 0.7076, 0.2492, 0.976], ["Ga", 0.3457, 0.9107, 0.3062], ["O", 0.3293, 0.2385, 0.7818], ["Al", 0.242, 0.1565, 0.1581], ["O", 0.4489, 0.0796, 0.6307], ["Al", 0.1223, 0.4183, 0.9704], ["Al", 0.585, 0.7695, 0.7073], ["Al", 0.9722, 0.3957, 0.6349], ["Al", 0.2228, 0.357, 0.7383], ["O", 0.2443, 0.4163, 0.8869], ["O", 0.9623, 0.2616, 0.5544], ["O", 0.2064, 0.6625, 0.0511], ["O", 0.7714, 0.6291, 0.5087], ["O", 0.3174, 0.4864, 0.6942], ["Al", 0.4735, 0.4372, 0.4609], ["O", 0.0437, 0.1026, 0.7127], ["Ga", 0.1409, 0.5848, 0.1718], ["O", 0.4501, 0.7215, 0.6588], ["Al", 0.4918, 0.4143, 0.035], ["Al", 0.7583, 0.4719, 0.4596], ["Ga", 0.7742, 0.2376, 0.2701]]}, "run_times": ["r²SCAN and HSE06 on the channel's crystal in our DFT code (8 atoms): 8 s on 16 vCPUs (Intel Xeon).", "melt and quench of the insulator on the channel with PET-MAD, 10 runs (295 atoms): 1,167 to 4,394 s each on 16 vCPUs (AMD EPYC).", "r²SCAN relaxation of the stack in our DFT code, 10 runs (391 atoms): 156 to 462 s each on 16 vCPUs (AMD EPYC, Intel Xeon).", "melt, quench and vibrations of the glass with PET-MAD, on its energy's gradient, 6 runs (125 atoms): 5,572 to 5,765 s each on 4 vCPUs (AMD EPYC).", "r²SCAN relaxation of the glass in our DFT code, 6 runs (125 atoms): 160 to 303 s each on 16 vCPUs (AMD EPYC, Intel Xeon).", "levels of the glass in our DFT code, once with HSE06 and twice with dielectric-dependent PBE0, 6 runs (125 atoms): 225 to 389 s each on 16 vCPUs (AMD EPYC, Intel Xeon)."]}